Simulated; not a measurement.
{"material": "amorphous La₄₀Zr₃₁Ti₂₉ oxide", "nominal_atomic_percent": {"La": 14.29, "O": 64.29, "Ti": 10.36, "Zr": 11.07}, "how_its_cells_were_made": "The learned potential PET-MAD-S 1.6 cooled 6 melts of about 98 atoms (starting temperature 4000 to 4300 K) at 88 to 95 K/ps, with its pressure corrected to DFT's, to 45% of their starting temperature, and then to 300 K in a few ps. VASP, in r²SCAN+rVV10 without spin, then relaxed each glass's atoms and volume at 0 K. Springs kept the hot anions from pairing. So fast a quench leaves more disorder than a real glass has, and the composition may really crystallise or unmix.", "cell": "Number 1 of 6. One cell's values scatter about the glass's.", "atoms_in_the_cell": {"La": 14, "O": 63, "Ti": 10, "Zr": 11}, "structure": {"method": "A learned potential's quench, last relaxed in r²SCAN+rVV10 by our DFT code.", "cubic_cell_side_angstrom": 10.964, "positions_angstrom": {"La": [[10.62, 2.78, 8.34], [1.57, 0.26, 10.55], [3.68, 2.72, 8.05], [7.98, 8.12, 7.86], [6.6, 0.66, 6.22], [10.24, 5.75, 6.42], [1.03, 8.01, 3.96], [4.55, 4.17, 0.51], [6.6, 0.92, 2.12], [9.72, 2.61, 0.89], [4.41, 2.9, 4.04], [6.49, 4.91, 6.19], [7.12, 8.14, 0.87], [4.98, 10.27, 9.34]], "O": [[5.4, 5.17, 4.08], [5.0, 0.29, 3.76], [0.1, 0.44, 1.43], [5.0, 8.37, 3.92], [10.65, 10.03, 3.62], [8.37, 5.68, 7.73], [8.09, 9.84, 5.34], [4.93, 1.85, 9.96], [8.03, 9.36, 2.8], [5.84, 9.3, 7.1], [5.31, 2.72, 2.02], [2.92, 8.01, 2.02], [6.88, 2.47, 4.66], [4.22, 7.89, 9.91], [8.65, 3.24, 9.3], [1.96, 4.09, 4.82], [8.87, 1.4, 6.22], [2.51, 6.71, 8.21], [1.75, 3.2, 9.83], [3.28, 9.8, 0.21], [2.86, 6.49, 4.37], [3.86, 4.87, 9.25], [2.5, 1.51, 4.74], [6.63, 4.03, 10.55], [3.19, 4.76, 2.37], [2.34, 10.05, 3.98], [4.14, 4.05, 6.25], [6.92, 7.4, 5.59], [8.5, 4.68, 5.17], [9.11, 9.83, 0.46], [10.4, 1.01, 9.81], [4.3, 0.71, 6.95], [1.12, 8.64, 10.32], [0.74, 9.8, 6.28], [10.41, 7.31, 1.5], [9.41, 5.08, 0.51], [9.66, 7.72, 5.04], [6.28, 6.3, 9.01], [1.15, 7.06, 6.14], [2.42, 10.19, 8.37], [10.57, 7.73, 8.36], [9.23, 3.85, 2.76], [10.84, 5.21, 9.23], [1.65, 4.37, 7.42], [2.81, 0.65, 1.89], [7.79, 1.38, 0.01], [9.28, 10.18, 7.84], [7.01, 0.7, 8.6], [10.51, 3.42, 6.01], [8.88, 1.12, 2.73], [7.09, 9.32, 9.71], [0.97, 2.88, 2.53], [0.16, 5.68, 3.35], [10.91, 1.38, 4.7], [6.2, 3.07, 7.83], [8.08, 6.74, 2.87], [8.63, 7.13, 10.13], [4.66, 6.63, 6.79], [3.34, 8.87, 6.21], [5.31, 6.42, 1.24], [1.8, 6.19, 10.8], [1.5, 1.58, 7.11], [5.61, 9.95, 1.27]], "Ti": [[1.13, 2.55, 5.59], [1.53, 4.48, 3.08], [9.49, 10.4, 2.21], [2.74, 8.05, 0.16], [8.08, 8.12, 4.33], [9.49, 5.76, 2.28], [1.74, 5.01, 9.32], [5.04, 8.26, 5.85], [6.69, 2.39, 9.46], [4.52, 6.51, 8.75]], "Zr": [[3.96, 10.0, 2.52], [2.8, 5.68, 6.21], [4.46, 6.51, 3.04], [8.06, 5.18, 9.68], [2.65, 10.8, 6.16], [9.85, 10.65, 5.87], [8.6, 10.86, 9.72], [1.23, 0.66, 3.14], [1.37, 8.43, 7.81], [8.9, 2.86, 4.57], [10.66, 7.02, 10.48]]}}, "density": {"method": "The volume that VASP's r²SCAN+rVV10 gave after the learned potential's quench.", "known_error": "It was 4% from the measured density (root mean square) in 45 oxide glasses and dense films.", "g_per_cm3": 5.59}, "thermal_conductivity": {"method": "Calculated by the harmonic theory of Allen and Feldman, in r²SCAN+rVV10 without spin, by our plane-wave PAW DFT code. That relaxed the cell's atoms again at its volume, to 0.003 eV/Å, and found its force constants by perturbation theory, at 500 eV and Γ. They were interpolated to 4×4×4 wavevectors, with the long-ranged forces of the Born charges. A mode's diffusivity sums its couplings to the others by the heat flux, and we gave that sum's delta function a Gaussian's standard deviation of 1.1 meV, which is four spacings of the lower half of the modes. The modes have Bose–Einstein statistics, and the structure is frozen at every temperature. Anharmonicity, the long free paths of sound waves, any electrons' heat and a film's interfaces are left out.", "known_error": "It usually reads low, and it failed its check on films. For about 55 bulk oxide glasses at room temperature, it gave a median 0.8 of the measured value, and 0.65 to 1.1 for eight in ten. About a quarter of those were measured as diffusivities, which we multiplied by our own heat capacities. For 19 oxide and nitride films the median was 0.8 too, but that range was 0.5 to 1.6, and it predicted the changes between one laboratory's films no better than assuming none. In–Zn and In–Ga–Zn oxides read 0.45 to 0.75, and no oxide of Hf or Zr could be checked. Other temperatures are nearly unchecked, and the cold values can be much lower still, as Si₃N₄'s was at 100 K.", "at_300_k_w_per_m_k": 0.844, "along_x_y_and_z_at_300_k_w_per_m_k": [0.836, 0.85, 0.846], "by_temperature_w_per_m_k": {"100 K": 0.413, "150 K": 0.578, "200 K": 0.699, "250 K": 0.784, "300 K": 0.844, "400 K": 0.917, "500 K": 0.957, "600 K": 0.981}}, "dielectric_response": {"method": "Perturbation theory in r²SCAN+rVV10 by our DFT code, on a shifted 2×2×2 mesh, with the ions' part from the harmonic modes at Γ. One soft mode can dominate that part in a cell.", "known_error": "These weren't themselves checked against measurements. In 356 oxide cells both constants were a median 2% above those of a method in VASP, whose static constant erred by about 25% against measured oxides. That one was 1.6 to 1.8 times too high for five of nine films with much La or Zr, and only 0.4 to 0.6 of the four highest measured constants, those of Nb₂O₅, SrTa₂O₆, LaLuO₃ and a bismuth borate.", "electronic_dielectric_constant": 4.69, "static_dielectric_constant": 25.6, "mean_born_charges_e": {"La": 4.31, "O": -2.59, "Ti": 4.67, "Zr": 5.09}}, "run_times": ["r²SCAN+rVV10 relaxation, perturbation theory with a field and Allen–Feldman sums in our DFT code (98 atoms): 379 s on 16 vCPUs (AMD EPYC)."]}